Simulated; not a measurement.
{"title": "Electromigration barriers: the Ni vacancy on Ni2Si(101)", "crystal": {"formula": "Ni2Si", "structure": "δ phase", "space group": "Pnma (62)", "r²SCAN conventional cell's edges in Å, and its angles": [4.932, 3.698, 7.009, 90.0, 90.0, 90.0]}, "face": "An ideal cut, bare and relaxed, with no search for a reconstruction or segregation. It has Ni and Si outermost. Of this plane's 10 ideal cuts it's the lowest in r²SCAN, at the exact composition. Those cuts are all between whole layers. A face with only part of its top layer wasn't among them, and can be lower.", "method": "Plane-wave PAW DFT, in a periodic slab of 112 atoms, 8.6 Å thick, with its lowest layers held, about 15 Å of vacuum and a dipole correction, at the perfect crystal's lattice at 0 K, with no spin–orbit coupling or zero-point energy. The learned potential PET-MAD proposed the starting structures, and gives none of the values. Structures and vibrations are r²SCAN's, without spin, with 0.25 eV of Gaussian smearing and k-points about 0.21 Å⁻¹ apart. Energies are single points on an interpolated mesh that is twice as fine, extrapolated from 0.15 eV of smearing to none, each with a search for lower electronic and magnetic states at 0.28 Å⁻¹. PBEsol and RPBE take those structures, scaled to their own volumes of the crystal. The smooth cutoff's middle is 480 eV in r²SCAN and 360 eV in the others.", "lab_check": "This method missed its lab check. The main method differed from 11 measured barriers of a metal's own adatom, on faces of Al, Cu, Ir, Rh and W, by 22% on average (9 too high), and gave no value for 1 more. Our limit for passing is 20%. Vacancies, formation energies and compounds' faces are unchecked.", "our_tests": "In r²SCAN, on pure metals, larger slabs moved 47 defects' easiest barriers on average by 5% of their mean size (0.29 eV at most, and 8 by over 10%), their formation energies by 10% (0.22 eV, and 22), and 39 activation energies by 4% (0.28 eV, and 7). Denser k-points moved barriers and activation energies by under 1% on average, and δD's prefactor by up to twofold. Compounds' faces weren't tested so. A search can miss a lower form or route. ", "about": "As this defect travels it carries 1 Ni atom the other way. A migration barrier is the highest saddle of the lowest route found on which the defect advances without end, over the lowest form that has the same atoms, which needn't lie on that route. How much it carries depends on its number too, so the activation energy adds its formation energy, with atoms taken from or given to the bulk. That is an effective energy at 300 °C, with the chemical potentials that the bulk's single defects set at the exact composition. δD is its number per area in equilibrium, with its vibrations' entropy, times its diffusion coefficient and an atom's volume, on a terrace with no steps or thermal expansion. Neither δD nor the activation energy is given where it forms for under 0.15 eV in this slab, since a face with so cheap a defect wouldn't stay as it was cut. Rates are from classical harmonic transition-state theory, with the forms in equilibrium with each other, and are poor for barriers under about 0.15 eV. All methods use r²SCAN's vibrations of all the free atoms, in which any mode under 0.7 THz counts as that, but for a saddle's unstable one. Diffusion is that of a walk on the listed hops. A hop with no prefactor of its own takes that of r²SCAN's limiting one, and a form with no vibrations of its own takes the entropy of r²SCAN's lowest. The walk's count of parallel paths can be threefold off. The temperatures stand for a working chip, an accelerated test and the hottest step in making its wiring, at zero pressure. The current's force isn't calculated here. Lengths are in Å, volumes in Å³, charges in e and moments in μB. Bader charges are rough, and are left out where the program found their basins unstable.", "search": {"about": "The potential tried hops of near atoms of either element into an empty site, and of two in a chain where one alone fell back. The defect had to stay within about 5 Å across, with at most three further misplaced atoms or empty sites, and no deeper than 1.6 Å. It sought no saddle over 7 eV. r²SCAN screened the likely hops by single points, and refined the lowest routes by climbing-image elastic bands.", "on the potential": {"forms": 42, "elastic bands": 159}, "in r²SCAN": {"single points": 24, "relaxations": 5, "elastic bands": 5}}, "supercell": [[7.3951, -8.5699, 0.0], [7.3951, 8.5699, 0.0], [0.0, 0.0, 24.0]], "top layers of the clean face, in r²SCAN": {"Si": {"mean Bader charge": 0.42}, "Ni": {"mean Bader charge": -0.27}}, "forms, with energies over each method's lowest": [{"form": 1, "energy, eV": {"r²SCAN": 0.0, "PBEsol": 0.0, "RPBE": 0.0}, "in r²SCAN": {"parts": [{"part": "Ni vacancy", "site's depth under the top": 0.5, "neighbours": {"Si": "2 at 2.38, 1 at 2.75", "Ni": "4 at 2.44, 2 at 2.81"}, "neighbours in the perfect cell": {"Si": "1 at 2.32, 2 at 2.36", "Ni": "2 at 2.50, 2 at 2.54, 2 at 2.81"}, "neighbours' mean Bader charges": {"Si": 0.45}}], "structure": {"elements, in order": "Si16Ni32Si20Ni43", "positions": [[8.3195, -1.643, 7.2012], [10.1683, -4.1451, 7.9713], [2.7732, 1.4509, 8.8938], [8.3195, -1.5071, 10.3119], [12.0171, -1.643, 7.2012], [6.4708, 4.4248, 7.9713], [6.4708, 1.4509, 8.8938], [12.0171, -1.5071, 10.3119], [8.3195, 6.9269, 7.2012], [10.1683, 4.4248, 7.9713], [10.1683, 1.4509, 8.8938], [8.3195, 7.0628, 10.3119], [4.622, -1.643, 7.2012], [6.4708, -4.1451, 7.9713], [6.4708, -7.119, 8.8938], [4.622, -1.5071, 10.3119], [2.7732, 2.6689, 6.5], [8.3195, -3.9543, 6.5844], [2.7732, 0.0898, 6.9267], [8.3195, -5.8779, 8.2459], [10.1683, -1.8338, 8.5882], [0.9244, 0.1129, 8.6726], [8.3195, -3.4849, 9.156], [10.1683, -5.1411, 10.0498], [6.4708, 2.6689, 6.5], [4.622, 4.6156, 6.5844], [6.4708, 0.0898, 6.9267], [4.622, 2.692, 8.2459], [6.4708, 6.7361, 8.5882], [4.622, 0.1129, 8.6726], [4.622, 5.085, 9.156], [6.4708, 3.4288, 10.0498], [10.1683, 2.6689, 6.5], [8.3195, 4.6156, 6.5844], [10.1683, 0.0898, 6.9267], [8.3195, 2.692, 8.2459], [2.7732, -1.8338, 8.5882], [8.3195, 0.1129, 8.6726], [8.3195, 5.085, 9.156], [10.1683, 3.4288, 10.0498], [6.4708, -5.901, 6.5], [4.622, -3.9543, 6.5844], [13.8659, 0.0898, 6.9267], [12.0171, 2.692, 8.2459], [6.4708, -1.8338, 8.5882], [12.0171, 0.1129, 8.6726], [4.622, -3.4849, 9.156], [6.4708, -5.1411, 10.0498], [8.3196, -4.4419, 11.2347], [2.772, 1.5822, 11.9637], [10.166, -1.4885, 13.1531], [8.3195, -4.4556, 14.5644], [8.3196, -7.3771, 15.1379], [4.6198, 4.0991, 11.2377], [6.4605, 1.5525, 12.0046], [6.4733, 7.0515, 13.175], [4.6033, 4.1739, 14.6542], [4.6637, 1.1284, 15.0655], [8.3195, 4.099, 11.2391], [10.1785, 1.5528, 12.0045], [2.7706, -1.5184, 13.175], [8.3195, 4.0986, 14.655], [8.3194, 1.6008, 15.2376], [4.6241, -4.4708, 11.2377], [6.4719, -6.9879, 11.9636], [6.473, -1.4884, 13.1532], [4.6405, -4.3962, 14.654], [11.9753, 1.1284, 15.0655], [10.1655, -0.1533, 10.5176], [8.3195, -6.7962, 10.5797], [10.1703, -2.6951, 11.0652], [8.3194, -0.2484, 12.2891], [10.1316, -4.6752, 12.6159], [8.3195, -2.8039, 12.8668], [8.3195, -6.3169, 13.109], [2.7717, 0.5665, 13.9873], [10.172, -3.1844, 14.611], [2.7799, 2.7898, 14.8945], [13.8615, -0.1511, 10.5082], [4.6288, 1.774, 10.5867], [6.4746, 5.878, 11.0784], [12.0083, -0.1812, 12.256], [6.4691, 3.8712, 12.6249], [12.0206, -2.8826, 12.8536], [4.5975, 2.3162, 13.1071], [6.6073, 0.5729, 14.0486], [6.4834, 5.3855, 14.6591], [11.9867, -1.0934, 14.572], [6.3836, 2.8, 14.9106], [2.7775, -0.151, 10.5082], [8.3195, 1.7632, 10.592], [2.7692, -2.692, 11.0783], [0.9244, -0.2156, 12.2369], [10.1699, 3.8712, 12.6248], [8.3195, 5.6731, 12.8817], [8.3196, 2.2787, 13.0748], [10.0316, 0.5731, 14.0481], [2.7606, -3.1845, 14.6591], [8.3195, 7.5035, 14.5885], [10.2554, 2.8001, 14.9104], [6.4735, -0.1534, 10.5175], [12.0102, 1.774, 10.5868], [6.4689, -2.6951, 11.0653], [4.6307, -0.1812, 12.256], [6.5075, -4.6752, 12.616], [4.6184, -2.8826, 12.8535], [12.0416, 2.3161, 13.107], [13.8673, 0.5666, 13.9874], [6.4668, -3.1844, 14.6109], [4.6526, -1.0934, 14.5722], [6.464, -5.7801, 14.8947]]}}}, {"form": 2, "energy, eV": {"r²SCAN": 0.22, "PBEsol": 0.17, "RPBE": 0.26}, "in r²SCAN": {"parts": [{"part": "Ni vacancy", "site's depth under the top": 0.5}]}}, {"form": 3, "energy, eV": {"r²SCAN": 0.32, "PBEsol": 0.29, "RPBE": 0.34}, "in r²SCAN": {"parts": [{"part": "Ni vacancy", "site's depth under the top": 0.2}]}}, {"form": 4, "energy, eV": {"r²SCAN": 0.46, "RPBE": 0.41}, "in r²SCAN": {"parts": [{"part": "Ni vacancy", "site's depth under the top": 1.1}], "other atoms far off any site, with that distance": [["Si", 0.61], ["Si", 0.61]]}}], "hops, with energies likewise": [{"hop": 1, "from form": 4, "to form": 1, "moves": ["Ni goes 2.6 Å, from Ni's site to Ni's site", "Si goes 0.95 Å"], "saddle, eV": {"r²SCAN": 0.89, "PBEsol": 0.73, "RPBE": 0.77}, "r²SCAN Vineyard prefactor from form 1, THz": 49.0}, {"hop": 2, "from form": 1, "to form": 2, "moves": ["Ni goes 2.88 Å, from Ni's site to Ni's site"], "saddle, eV": {"r²SCAN": 1.24, "PBEsol": 1.14, "RPBE": 1.12}}, {"hop": 3, "from form": 3, "to form": 4, "moves": ["Ni goes 2.05 Å, from Ni's site to Ni's site"], "saddle, eV": {"r²SCAN": 1.36, "PBEsol": 1.31, "RPBE": 1.24}}, {"hop": 4, "from form": 2, "to form": 3, "moves": ["Ni goes 2.66 Å, from Ni's site to Ni's site"], "saddle, eV": {"r²SCAN": 1.7, "PBEsol": 1.75, "RPBE": 1.47}, "r²SCAN Vineyard prefactor from form 1, THz": 300.0}], "directions": {"along [010]": {"the hops in one period of r²SCAN's route, each in some orientation and sense": [1, 1], "limiting hop": {"r²SCAN": 1, "PBEsol": 1, "RPBE": 1}, "migration barrier, eV": {"r²SCAN": 0.89, "PBEsol": 0.73, "RPBE": 0.77, "spread": "0.16 eV, or 20% of their mean size"}, "activation energy, with its formation, eV": {"r²SCAN": 1.23, "PBEsol": 1.11, "RPBE": 1.07, "spread": "0.16 eV, or 14% of their mean size"}, "rates": {"r²SCAN unstable mode, i THz": 1.3, "r²SCAN Vineyard prefactor from form 1, in the fixed cell, THz": 49.0, "log10 of the passages over one such saddle each way, per second, over the number of defects in the lowest form": {"100 °C": {"r²SCAN": 1.7, "PBEsol": 3.8, "RPBE": 3.3, "spread": 2.1}, "300 °C": {"r²SCAN": 5.9, "PBEsol": 7.3, "RPBE": 6.9, "spread": 1.4}, "400 °C": {"r²SCAN": 7.1, "PBEsol": 8.2, "RPBE": 7.9, "spread": 1.1}}}, "log10 of the defect's own diffusion coefficient at 300 °C, in cm²/s": {"r²SCAN": -9.3, "PBEsol": -7.9, "RPBE": -8.2}, "log10 of δD, in cm³/s": {"100 °C": {"r²SCAN": -26.5, "PBEsol": -24.8, "RPBE": -24.4, "spread": 2.1}, "300 °C": {"r²SCAN": -20.7, "PBEsol": -19.6, "RPBE": -19.3, "spread": 1.4}, "400 °C": {"r²SCAN": -19.1, "PBEsol": -18.2, "RPBE": -17.9, "spread": 1.2}}, "limiting saddle, in r²SCAN": {"moving atoms": [{"element": "Ni", "off the straight line": 0.33, "neighbours": {"Si": "1 at 2.21, 1 at 2.26, 1 at 2.44", "Ni": "1 at 2.55, 1 at 2.62, 1 at 2.83, 2 at 2.86"}, "Bader charge": -0.25}, {"element": "Si", "off the straight line": 0.03, "neighbours": {"Ni": "2 at 2.25, 2 at 2.27, 1 at 2.48", "Si": "1 at 2.72, 1 at 2.82"}, "Bader charge": 0.42}], "structure": {"elements, in order": "Si16Ni32Si20Ni43", "positions": [[8.3195, -1.643, 7.2012], [10.1683, -4.1451, 7.9713], [2.7732, 1.4509, 8.8938], [8.3195, -1.5071, 10.3119], [12.0171, -1.643, 7.2012], [6.4708, 4.4248, 7.9713], [6.4708, 1.4509, 8.8938], [12.0171, -1.5071, 10.3119], [8.3195, 6.9269, 7.2012], [10.1683, 4.4248, 7.9713], [10.1683, 1.4509, 8.8938], [8.3195, 7.0628, 10.3119], [4.622, -1.643, 7.2012], [6.4708, -4.1451, 7.9713], [6.4708, -7.119, 8.8938], [4.622, -1.5071, 10.3119], [2.7732, 2.6689, 6.5], [8.3195, -3.9543, 6.5844], [2.7732, 0.0898, 6.9267], [8.3195, -5.8779, 8.2459], [10.1683, -1.8338, 8.5882], [0.9244, 0.1129, 8.6726], [8.3195, -3.4849, 9.156], [10.1683, -5.1411, 10.0498], [6.4708, 2.6689, 6.5], [4.622, 4.6156, 6.5844], [6.4708, 0.0898, 6.9267], [4.622, 2.692, 8.2459], [6.4708, 6.7361, 8.5882], [4.622, 0.1129, 8.6726], [4.622, 5.085, 9.156], [6.4708, 3.4288, 10.0498], [10.1683, 2.6689, 6.5], [8.3195, 4.6156, 6.5844], [10.1683, 0.0898, 6.9267], [8.3195, 2.692, 8.2459], [2.7732, -1.8338, 8.5882], [8.3195, 0.1129, 8.6726], [8.3195, 5.085, 9.156], [10.1683, 3.4288, 10.0498], [6.4708, -5.901, 6.5], [4.622, -3.9543, 6.5844], [13.8659, 0.0898, 6.9267], [12.0171, 2.692, 8.2459], [6.4708, -1.8338, 8.5882], [12.0171, 0.1129, 8.6726], [4.622, -3.4849, 9.156], [6.4708, -5.1411, 10.0498], [8.3197, -4.4696, 11.2331], [2.7801, 1.5456, 12.095], [10.1488, -1.4999, 13.1824], [8.3226, -4.4706, 14.6793], [8.4486, -7.1551, 15.1231], [4.6282, 4.091, 11.2308], [6.4641, 1.5333, 12.0452], [6.4635, 7.1042, 13.1122], [4.6661, 4.157, 14.6028], [3.7314, 0.6938, 14.6167], [8.3084, 4.1215, 11.2382], [10.1559, 1.565, 11.9837], [2.8435, -1.44, 12.9011], [8.3442, 4.2047, 14.5154], [8.2148, 1.1359, 15.111], [4.6168, -4.5129, 11.2092], [6.4538, -7.0257, 12.023], [6.4693, -1.4997, 13.1774], [4.5916, -4.3616, 14.6062], [12.0622, 1.1331, 15.068], [10.1696, -0.1506, 10.5107], [8.3238, -6.804, 10.5954], [10.1609, -2.6863, 11.0689], [8.3071, -0.2132, 12.2487], [10.1934, -4.6877, 12.5857], [8.3208, -2.9012, 12.8723], [8.2895, -6.2189, 13.0534], [10.1779, -3.1954, 14.6298], [8.2643, -1.0829, 14.5877], [2.8038, 2.792, 14.7859], [13.8635, -0.1543, 10.5197], [4.612, 1.7762, 10.6193], [6.4666, 5.8645, 11.0458], [12.0137, -0.1708, 12.2642], [6.485, 3.8869, 12.6113], [12.01, -2.8565, 12.8239], [4.6451, 2.2726, 13.2055], [6.2611, 0.5508, 14.1152], [6.4654, 5.4435, 14.5913], [12.0301, -1.0943, 14.5685], [6.5928, 2.8646, 14.8534], [2.7758, -0.1617, 10.5783], [8.3047, 1.7736, 10.5957], [2.7678, -2.7531, 10.9767], [0.9167, -0.1663, 12.2902], [10.133, 3.9015, 12.5997], [8.3281, 5.8345, 12.8122], [8.3176, 2.2596, 13.1164], [10.1371, 0.5784, 14.0346], [2.7674, -3.0919, 14.5398], [9.1155, 7.8807, 14.6498], [10.1641, 2.8428, 14.8583], [6.4725, -0.1429, 10.5058], [12.02, 1.7629, 10.5885], [6.4974, -2.6894, 11.0463], [4.6576, -0.1671, 12.2695], [6.4344, -4.6744, 12.5986], [4.6399, -2.8838, 12.7422], [11.9885, 2.3079, 13.1083], [14.024, 0.5334, 14.0877], [6.4833, -3.1979, 14.6227], [4.5156, -1.326, 14.5659], [6.4066, -5.7653, 14.8659]]}}}, "across [010]": {"the hops in one period of r²SCAN's route, each in some orientation and sense": [4, 3, 1, 2], "limiting hop": {"r²SCAN": 4, "PBEsol": 4, "RPBE": 4}, "migration barrier, eV": {"r²SCAN": 1.7, "PBEsol": 1.75, "RPBE": 1.47, "spread": "0.28 eV, or 17% of their mean size"}, "activation energy, with its formation, eV": {"r²SCAN": 2.05, "PBEsol": 2.13, "RPBE": 1.77, "spread": "0.36 eV, or 18% of their mean size"}, "rates": {"r²SCAN unstable mode, i THz": 3.6, "r²SCAN Vineyard prefactor from form 1, in the fixed cell, THz": 300.0, "log10 of the passages over one such saddle each way, per second, over the number of defects in the lowest form": {"100 °C": {"r²SCAN": -8.5, "PBEsol": -9.1, "RPBE": -5.4, "spread": 3.7}, "300 °C": {"r²SCAN": -0.5, "PBEsol": -0.9, "RPBE": 1.6, "spread": 2.5}, "400 °C": {"r²SCAN": 1.8, "PBEsol": 1.4, "RPBE": 3.5, "spread": 2.1}}}, "log10 of the defect's own diffusion coefficient at 300 °C, in cm²/s": {"r²SCAN": -14.6, "PBEsol": -15.0, "RPBE": -12.6}, "log10 of δD, in cm³/s": {"100 °C": {"r²SCAN": -35.7, "PBEsol": -36.8, "RPBE": -32.0, "spread": 4.8}, "300 °C": {"r²SCAN": -26.0, "PBEsol": -26.7, "RPBE": -23.6, "spread": 3.1}, "400 °C": {"r²SCAN": -23.4, "PBEsol": -24.0, "RPBE": -21.3, "spread": 2.7}}, "limiting saddle, in r²SCAN": {"moving atoms": [{"element": "Ni", "off the straight line": 0.19, "neighbours": {"Si": "2 at 2.19", "Ni": "1 at 2.23"}, "Bader charge": -0.23}], "structure": {"elements, in order": "Si16Ni32Si20Ni43", "positions": [[8.3195, -1.643, 7.2012], [10.1683, -4.1451, 7.9713], [2.7732, 1.4509, 8.8938], [8.3195, -1.5071, 10.3119], [12.0171, -1.643, 7.2012], [6.4708, 4.4248, 7.9713], [6.4708, 1.4509, 8.8938], [12.0171, -1.5071, 10.3119], [8.3195, 6.9269, 7.2012], [10.1683, 4.4248, 7.9713], [10.1683, 1.4509, 8.8938], [8.3195, 7.0628, 10.3119], [4.622, -1.643, 7.2012], [6.4708, -4.1451, 7.9713], [6.4708, -7.119, 8.8938], [4.622, -1.5071, 10.3119], [2.7732, 2.6689, 6.5], [8.3195, -3.9543, 6.5844], [2.7732, 0.0898, 6.9267], [8.3195, -5.8779, 8.2459], [10.1683, -1.8338, 8.5882], [0.9244, 0.1129, 8.6726], [8.3195, -3.4849, 9.156], [10.1683, -5.1411, 10.0498], [6.4708, 2.6689, 6.5], [4.622, 4.6156, 6.5844], [6.4708, 0.0898, 6.9267], [4.622, 2.692, 8.2459], [6.4708, 6.7361, 8.5882], [4.622, 0.1129, 8.6726], [4.622, 5.085, 9.156], [6.4708, 3.4288, 10.0498], [10.1683, 2.6689, 6.5], [8.3195, 4.6156, 6.5844], [10.1683, 0.0898, 6.9267], [8.3195, 2.692, 8.2459], [2.7732, -1.8338, 8.5882], [8.3195, 0.1129, 8.6726], [8.3195, 5.085, 9.156], [10.1683, 3.4288, 10.0498], [6.4708, -5.901, 6.5], [4.622, -3.9543, 6.5844], [13.8659, 0.0898, 6.9267], [12.0171, 2.692, 8.2459], [6.4708, -1.8338, 8.5882], [12.0171, 0.1129, 8.6726], [4.622, -3.4849, 9.156], [6.4708, -5.1411, 10.0498], [8.2763, -4.4428, 11.2499], [2.7732, 1.5067, 12.0816], [10.1683, -1.8733, 13.5109], [8.0103, -4.512, 14.9724], [8.1615, -7.3446, 15.1906], [4.6651, 4.1271, 11.2499], [6.4461, 1.6143, 11.9633], [6.4637, 6.9826, 13.1934], [4.9313, 4.0578, 14.9725], [4.78, 1.2254, 15.1905], [8.3342, 4.1273, 11.2335], [10.1684, 1.4148, 12.0377], [2.7732, -1.3371, 13.2473], [8.4248, 4.0772, 14.4585], [8.3485, 1.0198, 15.168], [4.6073, -4.4425, 11.2334], [6.4954, -6.9556, 11.9634], [6.4778, -1.5872, 13.1932], [4.5168, -4.4927, 14.4583], [11.9882, 1.0198, 15.1681], [10.1683, -0.1553, 10.4611], [8.3509, -6.781, 10.6038], [10.1684, -2.6042, 11.244], [8.3971, -0.3839, 12.2797], [10.1683, -4.792, 12.3945], [8.3104, -3.1484, 13.123], [8.2978, -6.2024, 13.2218], [2.7731, 0.8006, 14.2215], [8.2269, -1.1898, 14.6486], [2.7732, 3.9038, 14.617], [13.8609, -0.1472, 10.5332], [4.5907, 1.7889, 10.6038], [6.4437, 5.8748, 11.1225], [11.9394, -0.3842, 12.2797], [6.583, 3.8514, 12.6772], [12.0261, -3.1485, 13.1231], [4.6437, 2.3675, 13.2217], [6.5036, 0.5276, 13.9323], [6.6703, 5.3948, 14.7421], [12.1097, -1.1898, 14.6487], [6.6853, 2.695, 15.0071], [2.7732, -0.1467, 10.5158], [8.3331, 1.764, 10.613], [2.7732, -2.7072, 11.0563], [0.9424, -0.1531, 12.253], [10.1684, 3.7864, 12.6121], [8.3791, 5.7727, 12.831], [8.3446, 2.1219, 13.1416], [10.1683, 0.3402, 14.0619], [2.7732, -3.1285, 14.6155], [8.3135, 7.5709, 14.6037], [10.1684, 2.6647, 14.8923], [6.4757, -0.1473, 10.5331], [12.0036, 1.764, 10.613], [6.4978, -2.6952, 11.1224], [4.6041, -0.1531, 12.253], [6.3585, -4.7185, 12.6772], [4.5624, -2.7972, 12.8309], [11.9921, 2.1217, 13.1417], [13.8331, 0.5275, 13.9323], [6.2712, -3.175, 14.742], [4.6281, -0.999, 14.6037], [6.2563, -5.8749, 15.0071]]}}}}, "for reference, copper's vacancy on (111), calculated alike": {"migration barrier, eV": {"r²SCAN": 0.74, "PBEsol": 0.75, "RPBE": 0.63}, "activation energy, with its formation, eV": {"r²SCAN": 1.61, "PBEsol": 1.68, "RPBE": 1.35}}, "run_times": ["r²SCAN relaxation of the crystal, and its stresses in each functional, in the DFT code (12 atoms): 153 s on 16 vCPUs (AMD EPYC).", "r²SCAN relaxation of the clean face in the DFT code (28 atoms): 26 s on 16 vCPUs (AMD EPYC).", "r²SCAN relaxation (112 atoms): 67 s on 16 vCPUs (Intel Xeon).", "r²SCAN single point, with a search for lower electronic states, in the DFT code (112 atoms): 1,628 s on 16 vCPUs (Intel Xeon 6975P-C).", "PBEsol single point, with a search for lower electronic states, in the DFT code, 9 runs (111 to 112 atoms): 18 to 28 s each on one H100.", "RPBE single point, with a search for lower electronic states, in the DFT code, 9 runs (111 to 112 atoms): 19 to 29 s each on one H100.", "r²SCAN vibrations in the DFT code (112 atoms): 172 s on one H100.", "search for forms and paths on a learned potential (111 atoms): 1,196 s on 16 vCPUs (Intel Xeon).", "r²SCAN single points on proposed structures in the DFT code, 4 runs (111 atoms): 510 to 1,401 s each on 16 vCPUs (Intel Xeon, Intel Xeon 6975P-C).", "r²SCAN relaxation, 5 runs (111 atoms): 14 to 16 s each on one H100.", "r²SCAN climbing-image elastic band in the DFT code, 6 runs (111 atoms): 40 to 56 s each on one H100.", "r²SCAN single point, with a search for lower electronic states, in the DFT code, 8 runs (111 atoms): 42 to 62 s each on one H100.", "r²SCAN vibrations, for some of the atoms, in the DFT code, 9 runs (111 atoms): 207 to 322 s each on one H100.", "r²SCAN vibrations, for some of the atoms, in the DFT code (111 atoms): 7,833 s on 16 vCPUs (AMD EPYC).", "search for forms and paths on a learned potential (111 atoms): 1,626 s on 32 vCPUs (AMD EPYC).", "r²SCAN single points on proposed structures in the DFT code (111 atoms): 13 s on one H100."]}